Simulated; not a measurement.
{"formula": "La2SiO4Se", "space_group": "Pbcm", "property": "spin–orbit splittings at the band edges", "method": {"name": "r²SCAN with spin–orbit coupling", "program": "dft", "known_error": "In our tests on 11 semiconductors with no atom heavier than tellurium, r²SCAN's split-off energies were typically 5% under the measured ones (in Carrier and Wei, arXiv:cond-mat/0403409), while its gaps are usually too narrow, and its spin splittings have had only one test against measurement (Sakano et al., arXiv:1205.3005)."}, "notes": ["The bands, and so the gap, were made self-consistent with spin–orbit coupling, with no atom moved.", "The crystal has an inversion, which with time reversal keeps every level twofold, so no band's spins are split.", "Coordinates of k are in the reciprocal axes of the conventional cell.", "The remaining notes are on the crystal's structure and ground state.", "The gap in r²SCAN is typically 20 to 30% too narrow, by our tests."], "values": {"r²SCAN_gap_without_the_coupling_eV": 2.89, "r²SCAN_gap_with_the_coupling_eV": 2.87, "valence_top_at": "near k = (0.08, 0, 0)", "conduction_bottom_at": "zone-boundary point k = (0.5, 0, 0)", "valence_spin_splitting_meV": 0, "valence_spin_splitting_coefficient_α_eV_Å": 0, "conduction_spin_splitting_meV": 0, "conduction_spin_splitting_coefficient_α_eV_Å": 0}, "structure": {"cell": {"a": 6.303, "b": 7.346, "c": 11.221}, "sites": [["La", "4c", 0.1067, 0.25, 0], ["La", "4d", 0.3754, 0.5381, 0.25], ["Si", "4c", 0.6114, 0.25, 0], ["O", "8e", 0.2341, 0.5789, 0.0325], ["O", "8e", 0.4529, 0.2313, 0.6154], ["Se", "4d", 0.0803, 0.8989, 0.25]], "relaxed_in": "r²SCAN", "starting_structure": "a calculated one from the Materials Project"}, "ground_state": {"method": "r²SCAN", "program": "dft", "energy_above_hull_meV_per_atom": 0, "magnetic_order": "none"}, "notes_on_the_results": {"notes": ["Without the coupling, neither edge is a threefold level that lies clear of the other bands, so no split-off energy is given."]}, "run_times": {"this_property": ["r²SCAN+SOC single point with band energies (32 atoms, 16 k-points, with a search for the band edges over many further k-points): 43 s on 16 vCPUs (AMD EPYC)."]}}